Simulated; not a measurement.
{"formula": "MnFeAs4", "space_group": "P2/m", "property": "magnetic moments under pressure", "method": {"name": "r²SCAN, from cells of slightly less and more volume with the shape and atoms relaxed, at 0 K", "program": "dft", "known_error": "In our tests of r²SCAN on three strongly magnetic metals, the net moment's fall with pressure was within 12% of the measured one in two of them, but three times too small in YFe₂, and in 29 crystals whose d ln m/d ln V was 1 or more, another meta-GGA found no magnetic order in half, and typically differed by a factor of two in the rest."}, "notes": ["The remaining notes are on the crystal's structure and ground state.", "r²SCAN puts the magnetic metals Cr, Fe and Co too low in energy beside many of their compounds, so one that has been made can seem unstable, most of all where that element is among its competing phases.", "A non-collinear magnetic order, of which none was calculated, may be lower.", "r²SCAN can give a metal moments that are too large, or that the real one lacks, and can choose the wrong order."], "caution": "The crystal's structure or ground state is in some doubt; see the notes after the results.", "structure": {"cell": {"a": 5.225, "b": 3.129, "c": 6.093, "beta": 90.11}, "sites": [["Mn", "1a", 0, 0, 0], ["Fe", "1h", 0.5, 0.5, 0.5], ["As", "2m", 0.1888, 0, 0.622], ["As", "2n", 0.3296, 0.5, 0.1398]], "relaxed_in": "r²SCAN", "starting_structure": "a calculated one from the Open Quantum Materials Database"}, "values": {"log_moment_slope_with_log_volume": 1.54, "hydrostatic_bulk_modulus_GPa": 95.5}, "ground_state": {"method": "r²SCAN", "program": "dft", "energy_above_hull_meV_per_atom": 12, "magnetic_order": "antiferromagnetic"}, "notes_on_the_results": {"notes": ["With 2% less and more volume (steps of 0.02 in ln V), and the shape and atoms relaxed, in the same magnetic order, the pressure changes by +2.00 and −1.82 GPa, which is a bulk modulus of 95.5 GPa. Each 1% of volume changes a by 0.14%, b by 0.59% and c by 0.26%, and the angles too.", "The integral of the spin density's size, which is 0.79 μB per atom, changes by −3.06% when squeezed and by +3.11% when stretched, so d ln m/d ln V is 1.54.", "The remaining notes are on the crystal's structure and ground state.", "In its magnetic order, a distortion shifts atoms by up to 0.05 Å, which is averaged out in the structure that is given."]}, "run_times": {"this_property": ["r²SCAN relaxation in a fixed cell, 9 runs (24 atoms, 240 k-points, spin-polarised): from 1.7 min (1 step) to 4.7 min (5 steps) on 16 vCPUs (AMD EPYC), summing to 28 min."]}}